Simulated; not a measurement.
{"formula": "PuO2(IO3)2", "space_group": "P2_1/c", "property": "magnetic ground state among collinear orders", "method": {"name": "r²SCAN+rVV10", "program": "dft", "known_error": "On compounds of Ce, Yb and the actinides in our tests, it told rightly whether a magnet has a net moment or is an antiferromagnet in 29 of 41, and gave moments to 30 of 43 that have no magnetic order."}, "notes": ["The moments are spins alone, and a site's is that within a sphere whose radius is about 0.4 of its atom's shortest bond.", "A label such as O2 counts that element's sites, in the structure's order.", "The values with spin–orbit coupling rest on a further run, with no atom moved and the spins started along c. All the others leave it out. A small change in an actinide's spin doesn't show that the coupling matters little.", "A partly filled 5f shell has several states in r²SCAN, and a calculation can end in one that is up to 0.1 eV per atom above the lowest, with another gap and another ranking of the magnetic orders.", "The moments on plutonium are the spins alone, without the orbital moment, which opposes the spin and is usually as large or larger. The real moments on plutonium, and their order, may be quite different, or they may vanish.", "r²SCAN puts the filled 5f levels of plutonium too high and the empty ones too low, so the real gap may be much wider than r²SCAN's, as it was by 1.5 to 2 eV in our tests of three dioxides."], "caution": "Some of these results are doubtful; see the notes after them.", "structure": {"cell": {"a": 4.203, "b": 16.929, "c": 5.49, "beta": 118.68}, "sites": [["Pu", "2a", 0, 0, 0], ["I", "4e", 0.4131, 0.1635, 0.7509], ["O", "4e", 0.1533, 0.6328, 0.7255], ["O", "4e", 0.1839, 0.0499, 0.3177], ["O", "4e", 0.4262, 0.0643, 0.9002], ["O", "4e", 0.4133, 0.7189, 0.4314]], "relaxed_in": "r²SCAN+rVV10", "starting_structure": "a guess, made by putting other elements into another crystal's structure, and relaxing or resizing it with learned potentials"}, "values": {"magnetic_order": "ferromagnetic", "kind_of_order_is_decided_in_this_method": false, "net_moment_μB_per_formula_unit": 2.0, "magnetisation_T": 0.14, "site_moments_μB": {"Pu": 1.65, "O2": -0.11}, "with_spin_orbit": {"sizes_of_spin_moments_μB": {"Pu": 1.55}, "net_spin_moment_μB_per_formula_unit": 1.9}, "without_it_on_the_same_k_points": {"sizes_of_spin_moments_μB": {"Pu": 1.65}, "net_spin_moment_μB_per_formula_unit": 2.0}, "list_of_orders": [{"order": "spins opposed in none of the Pu–Pu pairs at 4.20 Å, all at 5.07 Å and half at 8.90 Å", "energy_meV_per_magnetic_atom": -0.3}, {"order": "spins opposed in none of the Pu–Pu pairs at 4.20 Å, none at 5.07 Å and all at 8.90 Å", "energy_meV_per_magnetic_atom": -0.2}, {"order": "spins opposed in none of the Pu–Pu pairs at 4.20 Å, none at 5.07 Å and half at 8.90 Å", "energy_meV_per_magnetic_atom": -0.2}, {"order": "parallel spins", "energy_meV_per_magnetic_atom": 0}, {"order": "spins opposed in all of the Pu–Pu pairs at 4.20 Å, all at 5.07 Å and all at 8.90 Å", "energy_meV_per_magnetic_atom": 0.8}]}, "ground_state": {"method": "r²SCAN+rVV10", "program": "dft", "energy_above_hull_meV_per_atom": 0}, "notes_on_the_results": {"notes": ["By their coarse meshes of k-points, the list's energies can be several meV off.", "The magnetic order is undecided, since the lowest states are too close to rank with confidence. One of them has opposed spins and no net moment, and the values are for another.", "This is the lowest state found from 14 collinear starts. The list's distances and energies, per Pu, are from rougher runs with fewer k-points, on the structure relaxed from parallel spins. The differences below zero are too small for those runs to tell, and the lowest had no final run. In the rougher runs, an opposed order at +0.8 meV per Pu has a gap in r²SCAN+rVV10 that is 0.10 eV wider than parallel spins'. The list leaves out further states, from +0.9 up."]}}